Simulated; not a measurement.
{"formula": "HfZrTiNi3PdAs4", "space_group": "Pm", "property": "Seebeck coefficient against doping and temperature", "of": {"carriers": "holes"}, "method": {"name": "Boltzmann equation at a constant relaxation time, on HSE06's bands with spin–orbit coupling, as our own script fitted them to its levels and r²SCAN's", "program": "The DFT code and BoltzTraP2 26.3.1", "known_error": "In our tests on five undoped semimetals at 300 K, it had the wrong sign in two, and missed the measured coefficients by 8 to 79 μV/K, while it gave another, Fe₂VAl, a false gap of about 1 eV. In later tests with the DFT code on ScAs and WSi₂, whose bands overlap by over 1 eV, it had the right signs, and missed their small coefficients by up to 7 μV/K. Our only test on a doped crystal whose bands overlap by over 0.1 eV in r²SCAN was Cu₃SbSe₄, which is really a semiconductor, and there it missed measured coefficients by up to 370 μV/K."}, "notes": ["BoltzTraP2 interpolated the bands from 652 k-points that symmetry leaves distinct, and misses further points near the edges by about 3 meV.", "Each mass is that of one parabolic band with as many holes and the same conductivity or Seebeck coefficient. Those are of the holes alone, and count the undoped crystal's own among them.", "The values without an axis are for grains of all orientations side by side. In so low a symmetry the axes are the conductivity's principal ones, which are found anew at each doping and temperature.", "While one sign of carrier conducts, the coefficient depends on how the relaxation time changes with energy, and not on its length. The second set of values has scattering in proportion to the density of states, which in doped crystals missed measurements by more, nearly always falling short, and sometimes had the wrong sign. Among undoped semimetals it had the measured sign in CoSi, NbP, NbAs, TaAs and ScAs, but on r²SCAN's bands not in Fe₂VAl.", "Doping only moves the Fermi level in the static crystal's bands, which is crude at 10²¹ per cm³. Phonon drag and polarons are left out, and whether the crystal can be so doped or so heated isn't calculated."], "caution": "Some of these results are doubtful; see the notes after them.", "values": {"net_doping_per_cm3": [1e+18, 1e+19, 1e+20, 1e+21], "seebeck_coefficient_microvolt_per_K": {"300 K": [-5, -4, 2, 24], "600 K": [-9, -8, 3, 38], "900 K": [-13, -12, -4, 38]}, "seebeck_coefficient_with_scattering_by_density_of_states_microvolt_per_K": {"300 K": [11, 11, 7, -2], "600 K": [15, 15, 13, 0], "900 K": [18, 18, 16, 4]}, "seebeck_coefficient_by_axis_microvolt_per_K": {"best conducting": {"300 K": [4, 4, 8, 31], "600 K": [16, 17, 26, 49], "900 K": [26, 27, 34, 55]}, "second": {"300 K": [-20, -19, -12, 20], "600 K": [-44, -43, -33, 30], "900 K": [-65, -64, -56, 26]}, "third": {"300 K": [-7, -6, 2, -8], "600 K": [-28, -27, -14, -14], "900 K": [-52, -51, -43, -31]}}, "conductivity_over_relaxation_time_1e18_per_ohm_m_s": {"300 K": [18, 17, 17, 32], "600 K": [20, 20, 20, 30], "900 K": [23, 23, 23, 30]}, "conductivity_over_relaxation_time_by_axis_1e18_per_ohm_m_s": {"best conducting": {"300 K": [29, 29, 29, 64], "600 K": [32, 32, 33, 61], "900 K": [38, 38, 39, 59]}, "second": {"300 K": [15, 15, 14, 20], "600 K": [17, 17, 16, 19], "900 K": [19, 19, 19, 19]}, "third": {"300 K": [8.7, 8.7, 8.6, 12], "600 K": [11, 11, 10, 11], "900 K": [13, 13, 13, 11]}}, "undoped_seebeck_coefficient_microvolt_per_K": {"300 K": -5, "600 K": -9, "900 K": -13}, "undoped_seebeck_coefficient_with_scattering_by_density_of_states_microvolt_per_K": {"300 K": 11, "600 K": 15, "900 K": 18}, "undoped_seebeck_coefficient_by_axis_microvolt_per_K": {"best conducting": {"300 K": 4, "600 K": 16, "900 K": 26}, "second": {"300 K": -20, "600 K": -44, "900 K": -65}, "third": {"300 K": -7, "600 K": -29, "900 K": -52}}, "undoped_conductivity_over_relaxation_time_1e18_per_ohm_m_s": {"300 K": 18, "600 K": 20, "900 K": 23}, "undoped_conductivity_over_relaxation_time_by_axis_1e18_per_ohm_m_s": {"best conducting": {"300 K": 29, "600 K": 32, "900 K": 38}, "second": {"300 K": 15, "600 K": 17, "900 K": 19}, "third": {"300 K": 8.7, "600 K": 11, "900 K": 13}}, "undoped_carriers_of_each_sign_per_cm3": {"300 K": 1.4e+20, "600 K": 2.1e+20, "900 K": 3.3e+20}, "fermi_level_below_the_valence_band_top_eV": {"300 K": [0.14, 0.14, 0.17, 0.36], "600 K": [0.15, 0.15, 0.17, 0.35], "900 K": [0.17, 0.17, 0.18, 0.34]}, "conductivity_mass_in_electron_masses": {"300 K": [0.47, 0.48, 0.51, 0.89], "600 K": [0.57, 0.57, 0.6, 0.95], "900 K": [0.73, 0.73, 0.75, 1.1]}, "seebeck_mass_in_electron_masses": {"300 K": [0.65, 0.66, 0.68, 0.81], "600 K": [0.74, 0.74, 0.75, 0.76], "900 K": [0.77, 0.77, 0.78, 0.73]}, "highest_power_factor_over_relaxation_time_1e10_W_per_m_K2_s": {"300 K": 2.4, "600 K": 4.6, "900 K": 4.4}, "doping_at_that_power_factor_per_cm3": {"300 K": 7e+20, "600 K": 8e+20, "900 K": 1e+21}, "seebeck_coefficient_at_that_power_factor_microvolt_per_K": {"300 K": 30, "600 K": 40, "900 K": 38}, "overlap_of_these_bands_eV": 0.26}, "structure": {"cell": {"a": 6.394, "b": 3.782, "c": 7.291, "beta": 90.4}, "sites": [["Hf", "1a", 0, 0, 0], ["Zr", "1b", 0.0674, 0.5, 0.3845], ["Ti", "1b", 0.555, 0.5, 0.5058], ["Ni", "1a", 0.3765, 0, 0.2559], ["Ni", "1a", 0.9144, 0, 0.6367], ["Ni", "1b", 0.1605, 0.5, 0.7535], ["Pd", "1b", 0.6771, 0.5, 0.1177], ["As", "1a", 0.2943, 0, 0.5904], ["As", "1a", 0.7632, 0, 0.3341], ["As", "1b", 0.292, 0.5, 0.0623], ["As", "1b", 0.7735, 0.5, 0.7899]], "relaxed_in": "r²SCAN", "starting_structure": "a calculated one from the Open Quantum Materials Database"}, "ground_state": {"method": "r²SCAN", "program": "dft", "energy_above_hull_meV_per_atom": 21, "magnetic_order": "none"}, "notes_on_the_results": {"notes": ["The bands are r²SCAN's, corrected by a fit to HSE06's own levels at 57 k-points. Near the edges the fit misses a point that is left out of it by about 17 meV, on average.", "The bands have an overlap of 0.26 eV, against an overlap of 0.19 eV in r²SCAN with spin–orbit coupling. A narrow gap or an overlap can change much with the method, and these results with it.", "Within 0.3 eV of their top, the valence bands have maxima at a point near k = (0.43, 0, 0) (2 valleys). Here k is in the reciprocal axes of the conventional cell. Valleys with a barrier of under 15 meV between them count as one.", "If the real crystal has a gap, even HSE06 may leave it too narrow or closed, since the structure was relaxed without one, which can move the bonds that set it.", "The undoped crystal's own electrons and holes change the coefficient by 10 μV/K or more up to 10²⁰ per cm³ at 300 K, up to 10²⁰ at 600 K and up to 10²¹ at 900 K, and the second set's often at heavier doping and lower temperature too. Those values, of which some even have their sign reversed, hang on the overlap, and on giving electrons and holes the same relaxation time.", "The undoped values hang on the overlap, and the coefficient above all on the assumption that electrons and holes have the same relaxation time. At 300, 600 and 900 K the two sets disagree even in its sign, so the bands alone don't settle it.", "The highest power factor is sought among the dopings of 10¹⁷ to 10²¹ per cm³ that give the coefficient the carriers' own sign, and leave the Fermi level within 0.5 eV of the overlap. At 900 K it is still rising at one of those limits. At 300, 600 and 900 K its coefficient is under 100 μV/K in size, so the carriers' own conduction of heat would leave a poor thermoelectric."]}, "run_times": {"this_property": ["r²SCAN+SOC single point with band energies, 14 runs (11 atoms, 288 k-points): from 49 s (bands at 73 k-points) to 2.4 min (bands at 67 k-points) on 16 vCPUs, summing to 23 min.", "Gaussian-process model of a hybrid's correction to the bands, 4 runs: 3 to 4 s each on 4 vCPUs (AMD EPYC), summing to 15 s.", "HSE06+SOC single point with band energies, 7 runs (11 atoms, 45 k-points, bands at 6 k-points, light settings): 87 s to 5.2 min each on 32 vCPUs, summing to 21 min.", "BoltzTraP2, band interpolation and Boltzmann transport (11 atoms, 18 bands, 652 irreducible k-points): 39 s on 4 vCPUs (AMD EPYC).", "BoltzTraP2, band interpolation and search for valleys (11 atoms, 18 bands, 652 irreducible k-points): 27 s on 4 vCPUs (AMD EPYC).", "Together these used 17 vCPU-hours."]}}